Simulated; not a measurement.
{"material": "Al₀.₅₆₂₅Ga₀.₄₃₇₅As/Ge on GaAs(110)", "family": "junctions between semiconductors of different families", "design": {"substrate": "GaAs", "face": "110", "first": "Al0.5625Ga0.4375As", "second": "Ge"}, "junction": "Al₀.₅₆₂₅Ga₀.₄₃₇₅As/Ge on GaAs(110)", "substrate": "GaAs", "face": "110", "method": "VASP. Each layer is strained to the substrate's lattice and relaxed in r²SCAN+rVV10. Its band edges are HSE06's, plus the shift that spin–orbit coupling gives the valence edge in r²SCAN. A superlattice of the two, relaxed in r²SCAN, lines them up. An alloy's conduction edge is the centre of its lowest unfolded valley. Its valence edge comes from the centre of its cell's three top levels, split again by the standard three-band formula, with its parents' calculated splitting under this strain and the cell's own strength of spin–orbit coupling.", "check_against_measurements": {"summary": "Against 14 measured junctions between families, the barrier for holes missed by 0.38 eV on average and by up to 0.75. Ten have germanium or its tin alloy as one side, six of them from one laboratory, and all ten steps came out too large in size. Only two join a III–V to a II–VI, and both came out about 0.2 eV too small. The other two, with silicon and copper chloride, came out 0.6 eV too small, and silicon-rich layers were left out of these rules after that was seen. Ten were measured on (001), where the offset depends on the interface's make-up, and all were calculated on (110). Barriers for electrons missed by 0.34 on average, their changes were no better than predicting none, and the gaps weren't scored.", "properties": {"barrier for holes": {"bar": "missed, with values 0.38 eV off on average against a bar of 0.34, though its error in a change is 0.17 where predicting no change has 0.49", "least_change_taken_as_resolved": "0.65 eV"}}, "failed": {"barrier for electrons": "an error in a change of 0.34 eV, against a bar of 0.17 and 0.33 for predicting no change"}}, "limits": "The atoms are at rest and the interfaces abrupt. Each layer is taken as coherent and uniform, whether or not it could be grown so. This method's gaps are mostly too small, by up to about 0.3 eV in cubic III–V compounds, 0.5 in cubic II–VI ones and 0.9 in ZnO, so it can close a narrow gap that is really open. Real interfaces between families mix and dope each other, which is left out. Against the centre of the top levels in cells of 256 atoms, in r²SCAN without spin–orbit coupling, an alloy's valence edge was mostly within 0.04 eV, but up to 0.12 too low in alloys of very unlike anions, whose highest, partly localised level lay up to 0.18 above it. The small cell also mixes the valleys, so the conduction edge can lie 0.3 eV above the cell's lowest level, and is then uncertain by about 0.1.", "definition": "A barrier is the step in energy that a carrier meets in passing from the first layer into the second, as the mean of the superlattice's two interfaces. For electrons it is the second layer's conduction edge less the first's, and for holes the first layer's valence edge less the second's.", "barriers_eV": {"HSE06": {"electrons": -0.282, "holes": -0.954}, "HSE06 with spin–orbit coupling": {"electrons": -0.282, "holes": -0.95}}, "alignment_as_calculated": "of type I, with both carriers in the second layer, though its smaller barrier is near enough to zero for the method's error to change the type", "first_layer": {"material": "Al0.5625Ga0.4375As", "cell": "one special quasirandom structure of 32 atoms", "unstrained_a_by_Vegards_law_A": 5.659, "mean_strain_in_plane_percent": -0.14, "strain_along_growth_axis_percent": 0.1, "mean_tensile_stress_in_plane_GPa": -0.3, "mean_bond_lengths_A": {"Al–As": 2.449, "Ga–As": 2.449}, "band_gap_eV": {"HSE06": 2.042, "HSE06 with spin–orbit coupling": 1.943}, "HSE06_valleys_above_conduction_edge_eV": {"X": [0.02, 0.02, 0.0], "Δ": [0.1, 0.1, 0.08], "Γ": [0.14], "L": [0.29, 0.3, 0.26, 0.28]}, "splitting_of_top_two_valence_bands_from_its_parents_under_this_strain_eV": 0.012, "small_cells_own_highest_level_above_the_valence_edge_eV": -0.002, "structure_before_relaxing": {"cell_A": [[7.992, 0.0, 0.0], [0.0, 11.302, 0.0], [0.0, 0.0, 8.01]], "symbols": ["Al", "As", "Al", "As", "Al", "As", "Ga", "As", "Al", "As", "Al", "As", "Al", "As", "Al", "As", "Al", "As", "Ga", "As", "Ga", "As", "Ga", "As", "Ga", "As", "Al", "As", "Ga", "As", "Ga", "As"], "positions_A": [[0.0, 0.0, 1.001], [0.0, 1.413, 3.004], [1.998, 2.826, 3.004], [1.998, 4.238, 1.001], [0.0, 0.0, 5.006], [0.0, 1.413, 7.009], [1.998, 2.826, 7.009], [1.998, 4.238, 5.006], [0.0, 5.651, 1.001], [0.0, 7.064, 3.004], [1.998, 8.476, 3.004], [1.998, 9.889, 1.001], [0.0, 5.651, 5.006], [0.0, 7.064, 7.009], [1.998, 8.476, 7.009], [1.998, 9.889, 5.006], [3.996, 0.0, 1.001], [3.996, 1.413, 3.004], [5.994, 2.826, 3.004], [5.994, 4.238, 1.001], [3.996, 0.0, 5.006], [3.996, 1.413, 7.009], [5.994, 2.826, 7.009], [5.994, 4.238, 5.006], [3.996, 5.651, 1.001], [3.996, 7.064, 3.004], [5.994, 8.476, 3.004], [5.994, 9.889, 1.001], [3.996, 5.651, 5.006], [3.996, 7.064, 7.009], [5.994, 8.476, 7.009], [5.994, 9.889, 5.006]]}, "structure_after_relaxing": {"cell_A": [[7.992, 0.0, 0.0], [0.0, 11.302, 0.0], [0.0, 0.0, 8.011]], "symbols": ["Al", "As", "Al", "As", "Al", "As", "Ga", "As", "Al", "As", "Al", "As", "Al", "As", "Al", "As", "Al", "As", "Ga", "As", "Ga", "As", "Ga", "As", "Ga", "As", "Al", "As", "Ga", "As", "Ga", "As"], "positions_A": [[-0.001, 0.003, 1.001], [0.001, 1.413, 3.004], [2.0, 2.827, 3.006], [1.997, 4.237, 1.002], [-0.001, 0.006, 5.008], [-0.0, 1.414, 7.01], [2.001, 2.828, 7.008], [1.996, 4.239, 5.007], [0.0, 5.653, 1.0], [0.0, 7.062, 3.005], [1.998, 8.476, 3.004], [1.998, 9.89, 1.002], [-0.0, 5.654, 5.008], [0.001, 7.063, 7.009], [1.997, 8.48, 7.01], [1.997, 9.889, 5.007], [3.997, -0.001, 1.001], [3.995, 1.41, 3.002], [5.99, 2.826, 3.006], [5.995, 4.237, 1.001], [3.998, 0.003, 5.008], [3.996, 1.411, 7.012], [5.991, 2.827, 7.008], [5.996, 4.238, 5.007], [3.998, 5.647, 1.0], [3.996, 7.061, 3.004], [5.993, 8.473, 3.003], [5.994, 9.889, 1.002], [3.997, 5.647, 5.008], [3.994, 7.062, 7.01], [5.992, 8.476, 7.009], [5.995, 9.888, 5.005]]}}, "second_layer": {"material": "Ge", "cell": "four atoms", "unstrained_a_by_Vegards_law_A": 5.65, "mean_strain_in_plane_percent": 0.02, "strain_along_growth_axis_percent": 0.04, "mean_tensile_stress_in_plane_GPa": -0.0, "mean_bond_lengths_A": {"Ge–Ge": 2.447}, "band_gap_eV": {"HSE06": 0.806, "HSE06 with spin–orbit coupling": 0.711}, "HSE06_valleys_above_conduction_edge_eV": {"L": [0.0, 0.0, -0.0, -0.0], "Γ": [0.08], "Δ": [0.24, 0.24, 0.24], "X": [0.44, 0.44, 0.44]}, "r2SCAN_splitting_of_top_two_valence_bands_eV": 0.002, "structure_before_relaxing": {"cell_A": [[3.996, 0.0, 0.0], [0.0, 5.651, 0.0], [0.0, 0.0, 3.995]], "symbols": ["Ge", "Ge", "Ge", "Ge"], "positions_A": [[0.0, 0.0, 0.999], [0.0, 1.413, 2.996], [1.998, 2.826, 2.996], [1.998, 4.238, 0.999]]}, "structure_after_relaxing": {"cell_A": [[3.996, 0.0, 0.0], [0.0, 5.651, 0.0], [0.0, 0.0, 3.997]], "symbols": ["Ge", "Ge", "Ge", "Ge"], "positions_A": [[0.0, 0.0, 0.999], [-0.0, 1.413, 2.998], [1.998, 2.826, 2.998], [1.998, 4.238, 0.999]]}}, "superlattice_before_relaxing": {"cell_A": [[7.992, 0.0, 0.0], [0.0, 11.302, 0.0], [0.0, 0.0, 32.01]], "symbols": ["Al", "As", "Al", "As", "Al", "As", "Ga", "As", "Al", "As", "Al", "As", "Al", "As", "Al", "As", "Al", "As", "Ga", "As", "Ga", "As", "Ga", "As", "Ga", "As", "Al", "As", "Ga", "As", "Ga", "As", "Al", "As", "Al", "As", "Al", "As", "Ga", "As", "Al", "As", "Al", "As", "Al", "As", "Al", "As", "Al", "As", "Ga", "As", "Ga", "As", "Ga", "As", "Ga", "As", "Al", "As", "Ga", "As", "Ga", "As", "Ge", "Ge", "Ge", "Ge", "Ge", "Ge", "Ge", "Ge", "Ge", "Ge", "Ge", "Ge", "Ge", "Ge", "Ge", "Ge", "Ge", "Ge", "Ge", "Ge", "Ge", "Ge", "Ge", "Ge", "Ge", "Ge", "Ge", "Ge", "Ge", "Ge", "Ge", "Ge", "Ge", "Ge", "Ge", "Ge", "Ge", "Ge", "Ge", "Ge", "Ge", "Ge", "Ge", "Ge", "Ge", "Ge", "Ge", "Ge", "Ge", "Ge", "Ge", "Ge", "Ge", "Ge", "Ge", "Ge", "Ge", "Ge", "Ge", "Ge", "Ge", "Ge", "Ge", "Ge"], "positions_A": [[7.991, 0.003, 1.001], [0.001, 1.413, 3.004], [2.0, 2.827, 3.006], [1.997, 4.237, 1.002], [7.991, 0.006, 5.008], [7.991, 1.414, 7.01], [2.001, 2.828, 7.008], [1.996, 4.239, 5.007], [0.0, 5.653, 1.0], [0.0, 7.062, 3.005], [1.998, 8.476, 3.004], [1.998, 9.89, 1.002], [7.992, 5.654, 5.008], [0.001, 7.063, 7.009], [1.997, 8.48, 7.01], [1.997, 9.889, 5.007], [3.997, 11.301, 1.001], [3.995, 1.41, 3.002], [5.99, 2.826, 3.006], [5.995, 4.237, 1.001], [3.998, 0.003, 5.008], [3.996, 1.411, 7.012], [5.991, 2.827, 7.008], [5.996, 4.238, 5.007], [3.998, 5.647, 1.0], [3.996, 7.061, 3.004], [5.993, 8.473, 3.003], [5.994, 9.889, 1.002], [3.997, 5.647, 5.008], [3.994, 7.062, 7.01], [5.992, 8.476, 7.009], [5.995, 9.888, 5.005], [7.991, 0.003, 9.012], [0.001, 1.413, 11.015], [2.0, 2.827, 11.017], [1.997, 4.237, 9.013], [7.991, 0.006, 13.019], [7.991, 1.414, 15.021], [2.001, 2.828, 15.019], [1.996, 4.239, 13.018], [0.0, 5.653, 9.011], [0.0, 7.062, 11.016], [1.998, 8.476, 11.015], [1.998, 9.89, 9.013], [7.992, 5.654, 13.019], [0.001, 7.063, 15.02], [1.997, 8.48, 15.021], [1.997, 9.889, 13.018], [3.997, 11.301, 9.012], [3.995, 1.41, 11.013], [5.99, 2.826, 11.017], [5.995, 4.237, 9.012], [3.998, 0.003, 13.02], [3.996, 1.411, 15.023], [5.991, 2.827, 15.019], [5.996, 4.238, 13.018], [3.998, 5.647, 9.011], [3.996, 7.061, 11.015], [5.993, 8.473, 11.014], [5.994, 9.889, 9.013], [3.997, 5.647, 13.019], [3.994, 7.062, 15.021], [5.992, 8.476, 15.02], [5.995, 9.888, 13.017], [0.0, 0.0, 17.022], [0.0, 1.413, 19.02], [1.998, 2.826, 19.02], [1.998, 4.238, 17.022], [0.0, 0.0, 21.018], [0.0, 1.413, 23.017], [1.998, 2.826, 23.017], [1.998, 4.238, 21.018], [0.0, 0.0, 25.015], [0.0, 1.413, 27.014], [1.998, 2.826, 27.014], [1.998, 4.238, 25.015], [0.0, 0.0, 29.012], [0.0, 1.413, 31.01], [1.998, 2.826, 31.01], [1.998, 4.238, 29.012], [0.0, 5.651, 17.022], [0.0, 7.064, 19.02], [1.998, 8.477, 19.02], [1.998, 9.889, 17.022], [0.0, 5.651, 21.018], [0.0, 7.064, 23.017], [1.998, 8.477, 23.017], [1.998, 9.889, 21.018], [0.0, 5.651, 25.015], [0.0, 7.064, 27.014], [1.998, 8.477, 27.014], [1.998, 9.889, 25.015], [0.0, 5.651, 29.012], [0.0, 7.064, 31.01], [1.998, 8.477, 31.01], [1.998, 9.889, 29.012], [3.996, 0.0, 17.022], [3.996, 1.413, 19.02], [5.994, 2.826, 19.02], [5.994, 4.238, 17.022], [3.996, 0.0, 21.018], [3.996, 1.413, 23.017], [5.994, 2.826, 23.017], [5.994, 4.238, 21.018], [3.996, 0.0, 25.015], [3.996, 1.413, 27.014], [5.994, 2.826, 27.014], [5.994, 4.238, 25.015], [3.996, 0.0, 29.012], [3.996, 1.413, 31.01], [5.994, 2.826, 31.01], [5.994, 4.238, 29.012], [3.996, 5.651, 17.022], [3.996, 7.064, 19.02], [5.994, 8.477, 19.02], [5.994, 9.889, 17.022], [3.996, 5.651, 21.018], [3.996, 7.064, 23.017], [5.994, 8.477, 23.017], [5.994, 9.889, 21.018], [3.996, 5.651, 25.015], [3.996, 7.064, 27.014], [5.994, 8.477, 27.014], [5.994, 9.889, 25.015], [3.996, 5.651, 29.012], [3.996, 7.064, 31.01], [5.994, 8.477, 31.01], [5.994, 9.889, 29.012]]}, "superlattice_after_relaxing": {"cell_A": [[7.992, 0.0, 0.0], [0.0, 11.302, 0.0], [0.0, 0.0, 32.01]], "symbols": ["Al", "As", "Al", "As", "Al", "As", "Ga", "As", "Al", "As", "Al", "As", "Al", "As", "Al", "As", "Al", "As", "Ga", "As", "Ga", "As", "Ga", "As", "Ga", "As", "Al", "As", "Ga", "As", "Ga", "As", "Al", "As", "Al", "As", "Al", "As", "Ga", "As", "Al", "As", "Al", "As", "Al", "As", "Al", "As", "Al", "As", "Ga", "As", "Ga", "As", "Ga", "As", "Ga", "As", "Al", "As", "Ga", "As", "Ga", "As", "Ge", "Ge", "Ge", "Ge", "Ge", "Ge", "Ge", "Ge", "Ge", "Ge", "Ge", "Ge", "Ge", "Ge", "Ge", "Ge", "Ge", "Ge", "Ge", "Ge", "Ge", "Ge", "Ge", "Ge", "Ge", "Ge", "Ge", "Ge", "Ge", "Ge", "Ge", "Ge", "Ge", "Ge", "Ge", "Ge", "Ge", "Ge", "Ge", "Ge", "Ge", "Ge", "Ge", "Ge", "Ge", "Ge", "Ge", "Ge", "Ge", "Ge", "Ge", "Ge", "Ge", "Ge", "Ge", "Ge", "Ge", "Ge", "Ge", "Ge", "Ge", "Ge", "Ge", "Ge"], "positions_A": [[7.991, -0.04, 1.006], [0.003, 1.332, 3.034], [2.003, 2.741, 3.014], [2.003, 4.186, 1.024], [7.991, -0.072, 5.029], [7.992, 1.337, 7.025], [2.0, 2.754, 7.011], [1.996, 4.162, 5.008], [0.002, 5.608, 1.007], [0.0, 6.98, 3.035], [2.001, 8.385, 3.014], [1.998, 9.834, 1.028], [7.992, 5.576, 5.03], [0.002, 6.989, 7.022], [1.997, 8.406, 7.008], [1.996, 9.813, 5.006], [3.998, 11.258, 1.003], [3.994, 1.326, 3.031], [5.989, 2.74, 3.014], [5.989, 4.189, 1.024], [3.998, -0.074, 5.032], [3.995, 1.337, 7.029], [5.991, 2.752, 7.011], [5.997, 4.162, 5.01], [3.996, 5.627, 0.974], [3.996, 6.976, 3.026], [5.991, 8.383, 3.015], [5.994, 9.832, 1.027], [3.998, 5.571, 5.027], [3.993, 6.988, 7.022], [5.99, 8.401, 7.011], [5.996, 9.813, 5.007], [7.991, -0.073, 9.021], [0.001, 1.337, 11.022], [2.0, 2.749, 11.007], [1.996, 4.163, 9.011], [7.989, -0.082, 13.016], [7.992, 1.369, 14.997], [1.998, 2.804, 15.044], [1.994, 4.156, 12.998], [0.0, 5.579, 9.019], [-0.0, 6.987, 11.022], [1.998, 8.398, 10.999], [1.998, 9.815, 9.006], [7.99, 5.563, 13.013], [-0.006, 7.016, 14.993], [1.997, 8.437, 15.014], [1.995, 9.809, 12.991], [3.997, 11.223, 9.021], [3.994, 1.333, 11.019], [5.989, 2.747, 11.005], [5.996, 4.163, 9.008], [4.0, -0.085, 13.021], [3.995, 1.37, 14.998], [5.993, 2.801, 15.043], [5.997, 4.152, 12.999], [3.998, 5.572, 9.019], [3.995, 6.987, 11.02], [5.993, 8.396, 11.004], [5.994, 9.814, 9.01], [3.998, 5.557, 13.015], [4.001, 7.017, 14.993], [5.992, 8.457, 15.045], [5.997, 9.805, 12.997], [0.005, 0.024, 17.054], [-0.001, 1.503, 19.007], [1.998, 2.915, 19.021], [2.0, 4.266, 16.988], [0.0, 0.08, 21.004], [-0.0, 1.491, 23.005], [1.998, 2.905, 23.019], [1.998, 4.317, 21.021], [-0.0, 0.081, 25.005], [-0.0, 1.492, 27.003], [1.997, 2.907, 27.021], [1.997, 4.317, 25.018], [-0.0, 0.098, 29.008], [-0.0, 1.438, 31.05], [1.998, 2.848, 30.966], [1.996, 4.332, 29.017], [-0.0, 5.674, 17.053], [0.002, 7.155, 19.007], [1.998, 8.573, 19.019], [1.999, 9.913, 16.978], [0.001, 5.732, 21.003], [0.0, 7.143, 23.005], [1.998, 8.557, 23.02], [1.998, 9.968, 21.023], [-0.0, 5.732, 25.004], [-0.0, 7.146, 27.001], [1.998, 8.559, 27.021], [1.998, 9.969, 25.019], [-0.0, 5.749, 29.003], [-0.001, 7.083, 31.048], [1.993, 8.497, 30.966], [1.999, 9.985, 29.017], [3.992, 0.025, 17.053], [3.997, 1.503, 19.007], [5.994, 2.916, 19.023], [5.993, 4.265, 16.988], [3.996, 0.079, 21.004], [3.996, 1.492, 23.004], [5.994, 2.905, 23.019], [5.994, 4.319, 21.022], [3.996, 0.081, 25.005], [3.996, 1.494, 27.002], [5.994, 2.907, 27.022], [5.994, 4.317, 25.019], [3.996, 0.099, 29.007], [3.996, 1.439, 31.049], [5.993, 2.848, 30.969], [5.996, 4.333, 29.018], [3.997, 5.676, 17.051], [3.994, 7.156, 19.007], [5.994, 8.566, 19.02], [5.993, 9.921, 16.989], [3.995, 5.731, 21.004], [3.996, 7.143, 23.005], [5.994, 8.556, 23.019], [5.994, 9.968, 21.021], [3.996, 5.731, 25.005], [3.996, 7.145, 27.003], [5.994, 8.559, 27.02], [5.993, 9.969, 25.018], [3.996, 5.742, 29.002], [3.996, 7.093, 31.037], [5.998, 8.498, 30.965], [5.992, 9.986, 29.016]]}, "run_times": ["r²SCAN+rVV10 relaxation of a strained layer in VASP, 2 runs (4 to 32 atoms): 121 to 463 s each on 16 vCPUs (AMD EPYC).", "r²SCAN and HSE06 levels of a strained layer in VASP, 2 runs (4 to 32 atoms): 413 to 1,056 s each on 16 vCPUs (AMD EPYC).", "r²SCAN levels of a strained layer, without and with spin–orbit coupling, in VASP, 2 runs (4 to 32 atoms): 45 to 558 s each on 16 vCPUs (AMD EPYC).", "r²SCAN relaxation of the superlattice in VASP (128 atoms): 1,278 s on 60 vCPUs (Intel Xeon)."]}